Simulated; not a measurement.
{"formula": "Rb4KBr5", "space_group": "Immm", "property": "relaxed structure and formation energy", "method": {"name": "r²SCAN+rVV10", "program": "dft"}, "notes": ["A learned potential took the relaxation's first steps, and DFT finished it. No distortion of lower symmetry was looked for, except any that an order of spins or orbitals brings, so the crystal may be unstable against one.", "The hull is built from a list of measured and predicted phases of these elements, in the same method. Most of those were relaxed by a learned potential and then loosely by DFT, which in a few left the potential's cell as it was.", "A label such as Rb1 counts that element's sites, in the structure's order.", "The formation energy is relative to bcc Rb, bcc K and solid Br₂.", "Our list of phases has no other structure of this formula, so none was compared.", "The gap of a halide in r²SCAN+rVV10 is typically 25 to 35% too narrow, by our tests."], "structure": {"cell": {"a": 4.792, "b": 6.795, "c": 24.016}, "sites": [["Rb", "4i", 0, 0, 0.1973], ["Rb", "4i", 0, 0, 0.4004], ["K", "2a", 0, 0, 0], ["Br", "2d", 0.5, 0, 0.5], ["Br", "4j", 0.5, 0, 0.0948], ["Br", "4j", 0.5, 0, 0.2987]], "relaxed_in": "r²SCAN+rVV10", "before_relaxation": {"source": "a calculated one from the Alexandria database", "space_group": "Immm", "cell": {"a": 4.906, "b": 6.948, "c": 24.555}, "sites": [["Rb", "4i", 0, 0, 0.1978], ["Rb", "4i", 0, 0, 0.4006], ["K", "2a", 0, 0, 0], ["Br", "2d", 0.5, 0, 0.5], ["Br", "4j", 0.5, 0, 0.095], ["Br", "4j", 0.5, 0, 0.2993]]}}, "values": {"formation_energy_eV_per_atom": -1.978, "energy_above_hull_meV_per_atom": 5, "cohesive_energy_eV_per_atom": 3.14, "band_gap_eV": 4.88, "gap_is_direct": true, "least_direct_gap_eV": 4.88, "density_g_per_cm3": 3.31, "volume_Å3_per_atom": 39.1, "magnetic_order": "none", "dimensions_of_bonding": 3, "is_polar": false, "nearest_neighbours_Å": {"K–Br": 3.31, "Rb–Br": 3.39}, "neighbours": {"Rb1": "6 Br (2 at 3.40, 2 at 3.42 and 2 at 3.44 Å) [RbBr₆ octahedron]", "Rb2": "6 Br (2 at 3.39, 2 at 3.40 and 2 at 3.42 Å) [RbBr₆ octahedron]", "K": "6 Br (4 at 3.31 and 2 at 3.40 Å) [KBr₆ octahedron]", "Br1": "4 Rb at 3.39 Å and 2 K at 3.40 Å", "Br2": "2 K at 3.31 Å and 4 Rb (2 at 3.40 and 2 at 3.44 Å)", "Br3": "6 Rb (2 at 3.40 and 4 at 3.42 Å)"}, "lowest_mixture_of_other_formulas": [{"formula": "RbBr", "space_group": "Pm-3m", "share_of_atoms": 0.8, "formation_energy_eV_per_atom": -1.985, "structure_is_from": "the Materials Project"}, {"formula": "KBr", "space_group": "Fm-3m", "share_of_atoms": 0.2, "formation_energy_eV_per_atom": -1.979, "structure_is_from": "the Materials Project"}], "energy_above_that_mixture_meV_per_atom": 5}, "notes_on_the_results": {"notes": ["The RbBr in the mixture lies 3 meV per atom below its usual form, which is in space group Fm-3m (COD 9009737).", "The relaxed crystal is itself among the listed phases, one from Alexandria.", "No moments survive from a start with parallel spins.", "The band gap is direct, at Γ."], "on_the_method": {"known_error": "On compounds with a large volume per atom in our tests, it missed measured formation enthalpies by 0.06 eV per atom and volumes by 1.7% on average. Its competing phases and elements may have used any of our builds. Put on one zero, their energies agreed within 0.13 meV per atom in nine of ten, but about one magnetic run in fifty ended in another state."}}, "run_times": {"relaxation_and_ground_state": ["The learned potential PET-MAD, first guess at the structure, which DFT may not use (10 atoms): 13 s on 4 vCPUs (AMD EPYC).", "r²SCAN+rVV10 single point (10 atoms, 25 k-points, spin-polarised): 23 s on 4 vCPUs (Intel Xeon).", "r²SCAN+rVV10 relaxation (10 atoms, 25 k-points, 6 steps): 18 s on 4 vCPUs (Intel Xeon).", "r²SCAN+rVV10 relaxation (10 atoms, 96 k-points, 2 steps): 13 s on 16 vCPUs (Intel Xeon).", "r²SCAN+rVV10 single point with band energies (10 atoms, 25 k-points, bands at 59 k-points): 11 s on 16 vCPUs (Intel Xeon).", "r²SCAN+rVV10 single point with band energies (10 atoms, 25 k-points, bands at 4 k-points): 12 s on 4 vCPUs (Intel Xeon).", "Together these used 11 vCPU-minutes."]}}